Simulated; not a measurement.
{"formula": "BeI2", "space_group": "Ibam", "property": "point defect", "of": {"defect": "interstitial Li"}, "method": {"name": "r²SCAN+rVV10 supercell at one k-point, searched from several starting structures in PBEsol, corrected for its size, and set against HSE06's band edges", "program": "VASP 6.6.1, with our DFT code for the band edges and the permittivity, and pydefect 0.10.1 for the correction"}, "notes": ["Charges from +1 to −3 were calculated, in a supercell of 48 atoms whose images lie 12.0 Å apart. There, at one mean-value k-point, away from Γ, VASP relaxed 14 defect structures with PBEsol, and then, with r²SCAN+rVV10, the best at each charge that the defect held. A relaxation stops, often at its first step in the second functional, once it is predicted to gain under 4 meV more in the first or 8 meV in the second, and that gain is counted. One that runs out of steps may have up to 50 meV left. The size correction (after Kumagai and Oba) uses a static permittivity of 4.0 to 6.1 by axis.", "Only the nearest neighbours are listed, so longer bonds may be left out.", "The remaining notes are on the crystal's structure and ground state.", "A real form can lie above another if it is made at high pressure or temperature. DFT can also misrank two forms, as r²SCAN puts rutile above anatase, and hcp Co above bcc.", "The gap of a halide in r²SCAN+rVV10 is typically 25 to 35% too narrow, by our tests.", "With spin–orbit coupling a gap in r²SCAN+rVV10 is usually too narrow, so it needn't be nearer the real one than the gap without."], "caution": "Some of these results are doubtful; see the notes after them.", "structure": {"cell": {"a": 5.985, "b": 11.329, "c": 6.01}, "sites": [["Be", "4a", 0, 0, 0.25], ["I", "8j", 0.224, 0.1186, 0]], "relaxed_in": "r²SCAN+rVV10", "starting_structure": "a measured one from the Crystallography Open Database"}, "values": {"stable_charges": null, "transition_levels": null, "formation_energy_with_fermi_level_at_valence_band_top_eV": null, "formation_energy_with_fermi_level_in_mid_gap_eV": null}, "ground_state": {"method": "r²SCAN+rVV10", "program": "our DFT code", "energy_above_hull_meV_per_atom": 13, "magnetic_order": "none"}, "notes_on_the_results": {"notes": ["The band edges are HSE06's, by our DFT code, 4.8 eV apart. Aligned by the mean electrostatic potential, HSE06's valence-band top lies 0.38 eV below r²SCAN+rVV10's, and its conduction-band bottom 0.19 eV above r²SCAN+rVV10's, whose gap is 4.21 eV with the supercell's settings. These values leave out spin–orbit coupling, which narrows the ground state's gap by 0.34 eV. Unless it is said below, a deep level stays put while those edges move, so its depth changes by that edge's shift.", "The defect's levels aren't settled, since at a charge of −3 the whole cell rearranged. Started from the same rearrangement, the perfect supercell gains nothing that matters in PBEsol, so the rearrangement is the defect's own, and reaches too far for this cell.", "The study goes on without counting those runs of the defect, so none of the numbers below is settled. That leaves no calculated state at a charge of −3, though one there may be stable. It may lie far lower, so any formation energy below may be far too high, and any charge beyond those that were calculated is a guess. As the Fermi level rises through the gap, the defect's charge goes from +1 to −1. (+1/−1) lies 3.60 eV above the valence-band top and 1.18 eV below the conduction-band bottom. It takes more than one electron at once (negative U), and there the charge 0 lies 0.25 eV higher. A missing state could only deepen the donor level.", "At a charge of +1, it has 4 I at 2.71 Å and 2 Be at 3.18 Å. At a charge of −1, it has 2 Be at 2.56 Å and 2 I at 2.64 to 2.72 Å, and 2 Be atoms have moved 0.9 to 1.1 Å off their sites.", "Formation energy, not settled: 1.15 eV with the Fermi level in mid-gap (−1.24 eV at the valence-band top and 1.18 eV at the conduction-band bottom), with a chemical potential, counted from the element at 0 K, of −1.77 eV for Li, in equilibrium with elemental Be and solid LiI from the Materials Project. By these energies the crystal can't form from I₂ at 1000 K and 1 bar (−1.06 eV for I), so the growth that needs the least of that gas is taken, whether or not it is the best. Where the energy is below zero, the defect would form until it had moved the Fermi level.", "At a charge of −1 the defect can capture a hole from the valence-band top, which frees 3.34 eV. Its luminescence isn't settled, since its levels aren't, so these numbers are only for information. The atoms then move, by 9.0 amu^½ Å in mass-weighted distance, and give 1.14 eV to phonons, so the emission peaks at 2.20 eV. Of that relaxation, 0.09 eV is the correction for the cell's size, mostly for the ions' polarisation beyond it. The motion and its forces are only those within the cell. By the forces that set off that motion, the phonons' mean energy is 44 meV, and so the Huang–Rhys factor is 26. That makes the band 0.53 eV wide at half its height in the cold, and 0.63 eV at 300 K. The two states' parabolas cross 1.1 eV up, which is the classical barrier to capture without light. Any error in HSE06's gap passes into these energies. This capture is at the level (0/−1), 3.34 eV above the valence-band top and 1.43 eV below the conduction-band bottom. That isn't among the levels above, since the state at a charge of 0 misses being stable by 0.25 eV where it comes nearest. In that state, with one unpaired electron and 93% of the atoms' spin on two Be and two I, it has 4 I at 2.60 to 2.93 Å and 1 Be at 2.99 Å, and 2 I atoms have moved 0.6 to 0.7 Å off their sites.", "At a charge of −3 at least one starting structure didn't settle, or rearranged the whole cell, and is left out. At a charge of −1 the defect has more electrons than its kind usually holds. The extra electrons may be trapped on the host's atoms beside it, and no run shows whether they would be lower if trapped far away.", "These further numbers aren't settled. A state at a charge of −3 isn't counted, since the whole cell rearranged. If it is counted, then by r²SCAN+rVV10's own states, at +1, 0, −1, −2 and −3, (−1/−3) lies 0.39 eV below the conduction-band bottom.", "The remaining notes are on the crystal's structure and ground state.", "The crystal lies 13 meV per atom above another structure of this formula, a measured one (COD 1526855) in space group I4_1/acd."], "on_the_method": {"known_error": "This sort of defect wasn't checked systematically, but donors' levels deeper than 0.1 eV were 0.4 eV from measured ones on average, and anion vacancies' 0.6 eV; formation energies were 0.5 eV off for Schottky and Frenkel pairs, nearly all in halides, and a like calculation of neutral oxygen vacancies was 0.8 eV off."}}, "run_times": {"this_property": ["Our DFT code, r²SCAN single point, 2 runs (6 atoms): 6 s (48 k-points) and 10 s (200 k-points) on 4 vCPUs (AMD EPYC).", "Our DFT code, r²SCAN single point with band energies, 3 runs (6 atoms, 48 k-points): from 6 s (bands at 11 k-points) to 11 s (bands at 77 k-points) on 4 vCPUs (AMD EPYC), summing to 24 s.", "Our DFT code, HSE06 single point with band energies (6 atoms, 32 k-points, bands at 4 k-points): 47 s on 16 vCPUs (Intel Xeon).", "Our DFT code, r²SCAN single point with band energies (6 atoms, 5×5×5 k-mesh, bands at 4 k-points): 6 s on 4 vCPUs (Intel Xeon).", "Our DFT code, r²SCAN DFPT Γ-point phonons, permittivity and Born charges with their ground state (6 atoms, 48 k-points, further k-points of its own for the field's response): 17 s on 16 vCPUs (Intel Xeon).", "pydefect, finite-size charge corrections, 17 runs: 1 to 3 s each on 4 vCPUs (AMD EPYC), summing to 37 s.", "Its runs, timed or not, include those on the perfect crystal, and any on an element, but not those behind its hull of competing phases."]}}